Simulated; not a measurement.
{"material": "amorphous Si₆₀K₂₁Ca₁₉ oxide", "nominal_atomic_percent": {"Ca": 7.62, "K": 8.42, "O": 59.92, "Si": 24.05}, "how_its_cells_were_made": "The learned potential PET-MAD-S 1.6 cooled 6 melts of about 99 atoms (starting temperature 3400 to 4200 K) at 75 to 92 K/ps, with its pressure corrected to DFT's, to 45% of their starting temperature, and then to 300 K in a few ps. VASP, in r²SCAN+rVV10 without spin, then relaxed each glass's atoms and volume at 0 K. Springs kept the hot anions from pairing. So fast a quench leaves more disorder than a real glass has, and the composition may really crystallise or unmix.", "cells": 6, "density": {"method": "The volume that VASP's r²SCAN+rVV10 gave after the learned potential's quench.", "known_error": "It was 4% from the measured density (root mean square) in 45 oxide glasses and dense films.", "caution": "Some of these results are doubtful; see the notes after them.", "g_per_cm3": 2.44, "notes_on_the_results": {"caution": ["In cell 6, 8.3% of the volume lies over 2.2 Å from any atom, where another cell of this glass has 1%. Such holes can put the density, the conductivity and the dielectric constants far under a dense film's."]}}, "thermal_conductivity": {"method": "Calculated by the harmonic theory of Allen and Feldman, in r²SCAN+rVV10 without spin, by our plane-wave PAW DFT code. That relaxed each cell's atoms again at its volume, to 0.003 eV/Å, and found its force constants by perturbation theory, at 500 eV and Γ. They were interpolated to 4×4×4 wavevectors, with the long-ranged forces of the Born charges. A mode's diffusivity sums its couplings to the others by the heat flux, and we gave that sum's delta function a Gaussian's standard deviation of 1.2 to 1.3 meV, which is four spacings of the lower half of the modes. The modes have Bose–Einstein statistics, and the structure is frozen at every temperature. Anharmonicity, the long free paths of sound waves, any electrons' heat and a film's interfaces are left out.", "known_error": "It usually reads low, and it failed its check on films. For about 55 bulk oxide glasses at room temperature, it gave a median 0.8 of the measured value, and 0.65 to 1.1 for eight in ten. About a quarter of those were measured as diffusivities, which we multiplied by our own heat capacities. For 19 oxide and nitride films the median was 0.8 too, but that range was 0.5 to 1.6, and it predicted the changes between one laboratory's films no better than assuming none. In–Zn and In–Ga–Zn oxides read 0.45 to 0.75, and no oxide of Hf or Zr could be checked. Other temperatures are nearly unchecked, and the cold values can be much lower still, as Si₃N₄'s was at 100 K.", "numerical_tests": "In tests on three to fourteen oxide cells each, other k-points, a higher cutoff or HSE06 moved the value at 300 K by under 2%. Twice the atoms moved Al₂O₃'s by 2%, and SiO₂'s by −1 ± 8%. VASP's force constants, with our own sum, agreed within 3% in two cells.", "at_300_k_w_per_m_k": 0.668, "its_standard_error_over_the_cells": 0.02, "by_cell_at_300_k_w_per_m_k": {"1": 0.756, "2": 0.592, "3": 0.706, "4": 0.691, "5": 0.636, "6": 0.625}, "thermal_diffusivity_at_300_k_mm2_per_s": 0.374, "by_temperature_w_per_m_k": {"100 K": 0.384, "150 K": 0.501, "200 K": 0.576, "250 K": 0.629, "300 K": 0.668, "400 K": 0.721, "500 K": 0.755, "600 K": 0.777}}, "minimum_thermal_conductivity": {"method": "Cahill and Pohl's formula, for comparison, with the speeds of sound from Voigt's averages of VASP's r²SCAN+rVV10 elastic constants. For those a learned potential proposed how the ions follow a strain.", "known_error": "For about 75 oxides and nitrides, the value at 300 K was a median 1.0 times the measured one, and 0.7 to 1.6 for eight in ten. Such cells' Young's moduli average about a fifth under the measured ones, so the speeds are probably a tenth low.", "longitudinal_and_transverse_speeds_km_per_s": [5.17, 2.96], "at_300_k_w_per_m_k": 0.89, "at_high_temperature_w_per_m_k": 0.99}, "thermodynamics": {"method": "Our harmonic sums over the same r²SCAN+rVV10 modes of our DFT code, at constant volume.", "known_error": "They weren't checked against measurements. They leave out anharmonicity, expansion, the glass transition and the configurational entropy.", "heat_capacity_j_per_g_k": {"100 K": 0.318, "150 K": 0.46, "200 K": 0.571, "250 K": 0.66, "300 K": 0.732, "400 K": 0.838, "500 K": 0.909, "600 K": 0.956}, "vibrational_entropy_at_300_k_j_per_k_and_mole_of_atoms": 18.2, "zero_point_energy_mev_per_atom": 87.9}, "vibrations": {"method": "Our sums over the same harmonic r²SCAN+rVV10 modes and Allen–Feldman diffusivities of our DFT code, with the cells pooled. A participation ratio is 1 where all atoms share a mode's energy equally.", "known_error": "They weren't checked against measurements. In four cells of various glasses, VASP's wavenumbers agreed within about 5 cm⁻¹ (root mean square). So small a cell describes the lowest band poorly, and overstates a localised mode's participation ratio.", "columns": ["per cent of the modes", "their mean diffusivity in mm²/s", "per cent of the conductivity at 300 K", "their mean participation ratio at Γ", "per cent of the infrared intensity at Γ, by the Born charges of every cell"], "by_wavenumber_per_cm": {"0 to 100": [9.9, 0.629, 24.6, 0.26, 0.7], "100 to 200": [16.8, 0.498, 32.1, 0.35, 2.5], "200 to 300": [13.8, 0.372, 18.3, 0.39, 4.4], "300 to 400": [11.9, 0.27, 10.2, 0.42, 5.1], "400 to 500": [11.4, 0.251, 7.9, 0.41, 11.5], "500 to 600": [5.4, 0.164, 2.2, 0.32, 3.3], "600 to 700": [4.3, 0.127, 1.0, 0.25, 2.4], "700 to 800": [5.2, 0.149, 1.2, 0.2, 5.5], "800 to 900": [2.7, 0.063, 0.2, 0.09, 6.6], "900 to 1000": [6.0, 0.112, 0.6, 0.13, 23.4], "1000 to 1100": [8.4, 0.201, 1.1, 0.2, 25.9], "1100 to 1200": [4.1, 0.235, 0.5, 0.14, 8.5], "1200 to 1300": [0.2, 0.033, 0.0, 0.03, 0.2]}}, "dielectric_response": {"method": "Perturbation theory in r²SCAN+rVV10 by our DFT code, on a shifted 2×2×2 mesh, with the ions' part from the harmonic modes at Γ. One soft mode can dominate that part in a cell, so these are medians over every cell.", "known_error": "These weren't themselves checked against measurements. In 356 oxide cells both constants were a median 2% above those of a method in VASP, whose static constant erred by about 25% against measured oxides. That one was 1.6 to 1.8 times too high for five of nine films with much La or Zr, and only 0.4 to 0.6 of the four highest measured constants, those of Nb₂O₅, SrTa₂O₆, LaLuO₃ and a bismuth borate.", "electronic_dielectric_constant": 2.35, "static_dielectric_constant": 6.28, "mean_born_charges_e": {"Ca": 2.27, "K": 1.17, "O": -1.67, "Si": 3.02}}, "run_times": ["r²SCAN+rVV10 relaxation, perturbation theory with a field and Allen–Feldman sums in our DFT code, 6 runs (97 to 101 atoms): 457 to 514 s each on 16 vCPUs (AMD EPYC)."]}